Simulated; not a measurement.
{"sort": "cleavage of the last back bond", "process": "chemical etching, by neutral molecules or atoms in a vacuum, with no ions, light or solvent", "equation": "(*O)SiCl₃ + Cl₂(g) → *OCl + SiCl₄(g)", "notation": "A star marks an atom that is bound to the rest of the solid, a dot a dangling bond, and (g) one molecule or atom in the gas.", "surface": "On the reacting Si atom, Cl took the place of OH. The surface had already been through (*O)₃SiCl + HCl(g) → (*O)₂SiCl₂ + *OH. Then came (*O)₂SiCl₂ + HCl(g) → (*O)SiCl₃ + *OH. Each earlier step gave the lowest such product that a search found, whatever its barrier.", "molecules": ["Cl₂, chlorine"], "series": [{"what_changes": "the etchant", "here": "Cl₂"}, {"series": "A molecule breaks one of a surface atom's bonds (the etchant: Cl₂; the proton's relay: none; the atom's end groups: Cl₃; the atom's bonds to the solid: 1; the earlier steps: 2 × HCl; the kind of bond: one to the solid)", "what_changes": "the surface and its site"}, {"what_changes": "the number of earlier steps on that atom", "here": "2, (*O)SiCl₃, bond to *O (a back bond)"}, {"what_changes": "the halogen X", "here": "Cl"}], "method": {"slab": "The slab was cut from the bulk crystal, with two sheets of tetrahedra. Its lowest layers are held at the bulk's places, and their cut bonds are capped with H. Its top was annealed with the learned potential PET-MAD-S 1.6, and r²SCAN+rVV10 then chose among several forms. For this record DFT relaxed all but the 40 held atoms of the slab's 115 (Si₃₂H₁₇O₆₃Cl₃), in a periodic cell of 12.86 by 12.86 Å at 99° (1.63 nm²) that is 27.5 Å high. The cell's sides and the held atoms' places were set beforehand, with our DFT code, another plane-wave PAW code.", "dft": "Plane-wave PAW DFT in VASP 6.6.1, with a cutoff of 500 eV, the Γ point alone, Gaussian smearing of 0.01 eV and a dipole correction. Each gas is one molecule in a box, at the same cutoff. The PAW datasets are VASP's Cl_h, H_GW, O_GW_new and Si, whose projectors are applied in real space on slabs. Structures were converged on r²SCAN+rVV10's own forces, to 0.03 eV/Å unless a doubt says otherwise, by our optimiser, in which a learned potential only chooses the next point. Each energy is then a single point from a fresh start, with its total moment held at a whole number. Where a closed shell on a slab had orbitals that polarise easily, or a narrow gap, a start with opposed moments was tried too, and a triplet if that won, if the gap was narrow or, in r²SCAN+rVV10, if one atom had filled and empty levels close together. A molecule with a small gap was tried at other total moments. Other methods began from r²SCAN+rVV10's moments, and on a slab kept an open shell's total. The lowest state is given, and that search can miss a lower one. The values in HSE06-D3(BJ), rev-vdW-DF2 and RPBE are such single points on r²SCAN+rVV10's structures, and not those methods' own minima or saddles. RPBE has no dispersion term, so can put a state that dispersion binds, as it does a large adsorbed molecule, far too high. Short launches in RPBE start each run, seed its spins, and print the charges of r²SCAN+rVV10's orbitals, which they then hold still. Their energies and forces, of which VASP can warn, aren't used. HSE06's exact exchange is on VASP's coarser grid (PRECFOCK = Fast), which by an estimate puts about 1% of such cases off by 0.02 to 0.05 eV, or over 10% of a small value.", "search": "Paths were searched with the potential PET-MAD (PET-MAD-S 1.6, learned from r²SCAN without spin), with D3(BJ) added. From 1 choice of reacting atoms it relaxed 152 poses with the bonds half made, tried to climb from 3 of them to saddles, and drove the bonds from 16 other starts, and found 9 paths, repeats included. 5 of the lowest paths were then tried in DFT. The record gives one that runs downhill from the gas if there is one, and otherwise the lowest, preferring those without side reactions. Each saddle has a negative curvature in DFT, and was followed down on both sides. A lower path, or another reaction altogether, may exist. Any barrier between the gas and the path's start wasn't searched for in DFT. Beside those counts, a second search from 22 new starts, with another learned potential, offered DFT two further paths. The path that is given came from it. Paths that begin after some other reaction were refused. That was so for 1 of the first search's tries, so another reaction may come first. The lowest product was also sought by a second search, from new starts.", "clusters": "A value “on a cluster” is the slab's in HSE06-D3(BJ), plus the named method's less HSE06-D3(BJ)'s on H3Cl5OSi2, which is cut from each structure around the reacting atoms, with H on its 3 cut bonds. A gas is its own cluster. Those runs are PySCF's, all-electron and scalar-relativistic (X2C), with density fitting and no counterpoise correction. The functionals are in x2c-TZVPPall with added diffuse functions, and the VV10 and rVV10 terms are evaluated on densities that were converged without them. CCSD(T) is on restricted Hartree–Fock orbitals in x2c-TZVPPall, with a frozen core, and without the empty natural orbitals that MP2 and HSE06 hardly fill. MP2 adds those orbitals and the step to x2c-QZVPPall with diffuse functions, without extrapolating. Whatever the cluster leaves out, such as most of a molecule's binding by dispersion, stays the hybrid's. As a test of the cut, the change from r²SCAN+rVV10 to HSE06-D3(BJ) in the barrier differs by 0.01 eV between cluster and slab, or 0% of that value. In six steps of deposition, ωB97M-V's values on a cluster lay a mean 0.07 eV (6%) from its values on the whole slab in our DFT code, mostly binding more, and 0.19 eV (25%) for one adsorption.", "zero_point_terms": "They are harmonic, from the vibrations of 8 atoms at and around the reacting bonds, with all the others held. DFT's are from central differences of 0.03 Å, which soften the turning of an X–H, so that a free H₂'s or HF's reads up to about 200i cm⁻¹. "}, "known_errors": ["Where 17 saddles from the same search were set against experiments, mostly for small molecules on silicon and metals, r²SCAN+rVV10's energy from the gas was off by 0.38 eV on average (70% of their mean size), and too low in 16. Against seven measured activation energies of eliminations from silanes, halodisilanes and germanes in the gas, r²SCAN+rVV10 with zero-point terms was off by 0.18 eV on average (8%), and missed our mark on the changes between like reactions (0.28 eV off, or about 100% of their mean size). On those molecules ωB97M-V (7%) and CCSD(T) (5%) met our marks. The highest step of one atom's removal didn't predict the measured activation energies of eight whole etches of Si and SiO₂, and missed our mark. Three of those, all by halogens or their atoms, had a stage for which no path to a stable product was found, and the other five were off by 0.8 eV on average (about 80%). These checks, and any counts of repeated searches, are from calculations in our DFT code, another code. The quickest 26 of 28 steps that were searched afresh in both codes had the same sort of outcome, though in one a search found only a part of the path. Their r²SCAN+rVV10 barriers and other energies differed by a mean 0.018 eV (under 2%), and by at most 0.05 eV but for two reaction energies (0.13 and 0.28 eV), whose searches probably found different products. The other 2 weren't compared.", "In a random 44 steps with a whole barrier, a harder search from another seed moved that by a mean 0.04 eV (3%), and lowered no highest saddle by over 0.05 eV, but in two it found only a barrier 0.3 or 0.5 eV (5 or 48%) higher. Of eight with a partial or stray path, it lowered one by 1.05 eV (75% of those barriers' mean). Of 11 with no barrier, it gave a saddle in one. ", "Energies are electronic ones, extrapolated to no smearing, with no zero-point, thermal or entropy terms and no spin–orbit coupling. They hold for this slab and coverage, and the slab's size wasn't varied for this case.", "A surface that earlier steps prepared may not be in its lowest form. "], "doubts": ["In this step both of the molecule's halves form new bonds. A step in which one atom is taken and the rest escapes as a radical wasn't searched, and may be easier."], "reacting_bonds": {"mechanism_searched": "The reacting Si atom gains Cl, and the O atom from which it parts gains Cl.", "site_and_mechanism": "directly", "bonds_to_form": ["Si81–Cl116", "O85–Cl117"], "bonds_to_break": ["Cl116–Cl117", "Si81–O85"]}, "outcome": "Two saddles were found on the path.", "values": [{"quantity": "barrier", "definition": "The energy of saddle 2 less that of the adsorbed complex. It's the path's largest rise from a minimum to a later saddle. The path itself starts 0.03 eV above the latter, and no barrier between those two was calculated. Each method takes its own largest such value, among the sound states that it calculated, so in RPBE it's from the adsorbed complex to saddle 1.", "eV": {"r²SCAN+rVV10": 2.78, "CCSD(T) on a cluster": 3.4, "HSE06-D3(BJ)": 3.03, "rev-vdW-DF2": 2.48, "RPBE": 2.65, "ωB97M-V on a cluster": 3.39}, "agreement": "The slab's 3 methods with dispersion span 0.55 eV, or 20% of r²SCAN+rVV10's value.", "zero_point_term_to_add_eV": {"r²SCAN+rVV10": -0.01}}, {"quantity": "saddle's energy from the gas", "definition": "The energy of saddle 2 less that of the reactants apart. It's negative where the saddle lies below the gas's level. Each method takes its own largest such value, among the sound states that it calculated, so in RPBE it's from the reactants apart to saddle 1.", "eV": {"r²SCAN+rVV10": 2.47, "CCSD(T) on a cluster": 3.12, "HSE06-D3(BJ)": 2.74, "rev-vdW-DF2": 2.2, "RPBE": 2.81, "ωB97M-V on a cluster": 3.11}, "agreement": "The slab's 3 methods with dispersion agree on the sign, and span 0.54 eV, or 22% of r²SCAN+rVV10's value. RPBE, without dispersion, has the same sign as r²SCAN+rVV10.", "zero_point_term_to_add_eV": {"r²SCAN+rVV10": 0.0}}, {"quantity": "reverse barrier", "definition": "The energy of saddle 2 less that of the path's end. It's the largest such rise on the way back from the path's end. Each method takes its own largest such value, among the sound states that it calculated, so in RPBE it's from the path's end to saddle 1.", "eV": {"r²SCAN+rVV10": 1.37, "CCSD(T) on a cluster": 1.86, "HSE06-D3(BJ)": 1.57, "rev-vdW-DF2": 1.18, "RPBE": 1.79, "ωB97M-V on a cluster": 1.92}, "agreement": "The slab's 3 methods with dispersion span 0.39 eV, or 28% of r²SCAN+rVV10's value.", "zero_point_term_to_add_eV": {"r²SCAN+rVV10": -0.01}}, {"quantity": "largest rise", "definition": "Each method's own largest rise from one state to a later one, between the reactants and the products, among the states that it calculated. In r²SCAN+rVV10 it's from the adsorbed complex to saddle 2.", "eV": {"r²SCAN+rVV10": 2.78, "CCSD(T) on a cluster": 3.4, "HSE06-D3(BJ)": 3.03, "rev-vdW-DF2": 2.48, "RPBE": 2.81, "ωB97M-V on a cluster": 3.39}, "agreement": "The slab's 3 methods with dispersion span 0.55 eV, or 20% of r²SCAN+rVV10's value.", "zero_point_term_to_add_eV": {"r²SCAN+rVV10": -0.01}}, {"quantity": "adsorption energy", "definition": "The energy of the adsorbed complex less that of the reactants apart. It's negative where the gas binds, before it reacts. Only places near the reacting sites were searched.", "eV": {"r²SCAN+rVV10": -0.31, "CCSD(T) on a cluster": -0.28, "HSE06-D3(BJ)": -0.29, "rev-vdW-DF2": -0.28, "RPBE": 0.17, "ωB97M-V on a cluster": -0.28}, "agreement": "The slab's 3 methods with dispersion agree on the sign, and span 0.03 eV, or 10% of r²SCAN+rVV10's value. RPBE, without dispersion, has the opposite sign to r²SCAN+rVV10.", "zero_point_term_to_add_eV": {"r²SCAN+rVV10": 0.01}}, {"quantity": "reaction energy", "definition": "The energy of the products apart less that of the reactants apart. It's negative where the step releases energy. The surface after was relaxed from this path's end, and may not be in its lowest form.", "eV": {"r²SCAN+rVV10": 1.46, "CCSD(T) on a cluster": 1.63, "HSE06-D3(BJ)": 1.56, "rev-vdW-DF2": 1.36, "RPBE": 0.83, "ωB97M-V on a cluster": 1.59}, "agreement": "The slab's 3 methods with dispersion agree on the sign, and span 0.20 eV, or 14% of r²SCAN+rVV10's value. RPBE, without dispersion, has the same sign as r²SCAN+rVV10.", "zero_point_term_to_add_eV": {"r²SCAN+rVV10": -0.01}}, {"quantity": "reaction energy before anything leaves", "definition": "The energy of the path's end less that of the reactants apart.", "eV": {"r²SCAN+rVV10": 1.09, "CCSD(T) on a cluster": 1.26, "HSE06-D3(BJ)": 1.17, "rev-vdW-DF2": 1.02, "RPBE": 1.03, "ωB97M-V on a cluster": 1.2}, "agreement": "The slab's 3 methods with dispersion agree on the sign, and span 0.15 eV, or 14% of r²SCAN+rVV10's value. RPBE, without dispersion, has the same sign as r²SCAN+rVV10.", "zero_point_term_to_add_eV": {"r²SCAN+rVV10": 0.01}}, {"quantity": "desorption energy of what leaves", "definition": "The energy of the products apart less that of the path's end. It includes the surface's relaxation afterwards, and no barrier to it was searched for.", "eV": {"r²SCAN+rVV10": 0.37, "CCSD(T) on a cluster": 0.38, "HSE06-D3(BJ)": 0.4, "rev-vdW-DF2": 0.34, "RPBE": -0.19, "ωB97M-V on a cluster": 0.39}, "agreement": "The slab's 3 methods with dispersion agree on the sign, and span 0.06 eV, or 16% of r²SCAN+rVV10's value. RPBE, without dispersion, has the opposite sign to r²SCAN+rVV10.", "zero_point_term_to_add_eV": {"r²SCAN+rVV10": -0.02}}], "rate_constants": {"about": "log₁₀ of rates in s⁻¹ over one saddle at one site, by harmonic transition-state theory. Each takes its method's energies, and r²SCAN+rVV10's quantum vibrations of the atoms that the zero-point terms cover, with those under 50 cm⁻¹ raised to that. The spread is that of the methods with dispersion. It isn't the whole error, since tunnelling, other paths, anharmonic motion and the other atoms' entropy are left out. None is given where a barrier is too low for the theory, or from a molecule that the method binds by under 3kT. They haven't been checked against measurements, and aren't rates of growth or etching.", "tables": [{"of": "From the gas over saddle 2. It's for a free site and an ideal gas at 1 Torr, and holds while adsorbed molecules mostly desorb again. None is given where they would mostly fill the site. In RPBE another of the path's rises is larger, so there the step can be slower than this.", "rates": [{"celsius": 25, "log10_per_second": {"r²SCAN+rVV10": -40.4, "CCSD(T) on a cluster": -51.5, "HSE06-D3(BJ)": -45.1, "rev-vdW-DF2": -36.0, "RPBE": -42.0, "ωB97M-V on a cluster": -51.4}, "spread_in_decades": 15.5}, {"celsius": 250, "log10_per_second": {"r²SCAN+rVV10": -22.3, "CCSD(T) on a cluster": -28.6, "HSE06-D3(BJ)": -24.9, "rev-vdW-DF2": -19.8, "RPBE": -23.2, "ωB97M-V on a cluster": -28.5}, "spread_in_decades": 8.8}, {"celsius": 600, "log10_per_second": {"r²SCAN+rVV10": -12.5, "CCSD(T) on a cluster": -16.3, "HSE06-D3(BJ)": -14.1, "rev-vdW-DF2": -11.0, "RPBE": -13.0, "ωB97M-V on a cluster": -16.2}, "spread_in_decades": 5.3}]}, {"of": "From the adsorbed complex over saddle 2. The molecule can desorb instead, so this doesn't rank gases by how readily they react.", "rates": [{"celsius": 25, "log10_per_second": {"r²SCAN+rVV10": -35.6, "CCSD(T) on a cluster": -46.1, "HSE06-D3(BJ)": -39.9, "rev-vdW-DF2": -30.6, "RPBE": null, "ωB97M-V on a cluster": -46.0}, "spread_in_decades": 15.5}, {"celsius": 250, "log10_per_second": {"r²SCAN+rVV10": -15.6, "CCSD(T) on a cluster": -21.5, "HSE06-D3(BJ)": -18.0, "rev-vdW-DF2": -12.7, "RPBE": null, "ωB97M-V on a cluster": -21.5}, "spread_in_decades": 8.8}, {"celsius": 600, "log10_per_second": {"r²SCAN+rVV10": -4.9, "CCSD(T) on a cluster": -8.5, "HSE06-D3(BJ)": -6.3, "rev-vdW-DF2": -3.2, "RPBE": null, "ωB97M-V on a cluster": -8.4}, "spread_in_decades": 5.3}]}, {"of": "Backwards from the path's end over saddle 2. The molecule can desorb instead, so this doesn't rank gases by how readily they react.", "rates": [{"celsius": 25, "log10_per_second": {"r²SCAN+rVV10": -11.4, "CCSD(T) on a cluster": -19.7, "HSE06-D3(BJ)": -14.8, "rev-vdW-DF2": -8.1, "RPBE": null, "ωB97M-V on a cluster": -20.6}, "spread_in_decades": 12.5}, {"celsius": 250, "log10_per_second": {"r²SCAN+rVV10": -1.5, "CCSD(T) on a cluster": -6.2, "HSE06-D3(BJ)": -3.4, "rev-vdW-DF2": 0.4, "RPBE": null, "ωB97M-V on a cluster": -6.7}, "spread_in_decades": 7.1}, {"celsius": 600, "log10_per_second": {"r²SCAN+rVV10": 3.8, "CCSD(T) on a cluster": 1.0, "HSE06-D3(BJ)": 2.6, "rev-vdW-DF2": 4.9, "RPBE": null, "ωB97M-V on a cluster": 0.7}, "spread_in_decades": 4.2}]}]}, "notes": ["Where two minima follow each other on the path, the saddle between them wasn't located. They can differ in conformation or in bonding.", "A separate search over sites and conformers found no product of this equation alone that lies more than 0.05 eV below this path's."], "states": {"about": "All of these are r²SCAN+rVV10's, unless a key names another method. An atom's number is its place in the cell, and a bonded neighbour is any atom within about 1.3 times the sum of the covalent radii, which at a saddle can be a mere contact. Energies count from the surface before the step, with any arriving gas far away. An imaginary wavenumber is from DFT's curvature along a direction that the optimiser's model gave, so its size is roughly a lower limit. A slab's gap and edges are those of the whole thin slab at its k-points, surface states and underside included, so they aren't the material's own. Where a molecule has no bound empty level, its LUMO is a state of its box. The dipole is the whole cell's, and is positive where its positive end is on top. Bader's charges are from VASP's smooth valence density, in basins that critic2 found, and in tests lay up to 0.23 e from those of our DFT code (about 6% of Si's, and 10% of H's). ", "in_order": [{"state": "the surface before the step", "is": "a minimum", "lengths_Å": {"Si81–O85": 1.61}, "bonded_neighbours_Å": {"Si81": "O85 1.61, Cl114 2.02, Cl111 2.03, Cl112 2.03", "O85": "Si81 1.61, Si61 1.62"}, "bader_charges_e": {"Si81": 3.0, "O85": -1.61}, "gap_eV": {"r²SCAN+rVV10": 6.62, "HSE06-D3(BJ)": 7.51}, "band_edges_from_the_vacuum_eV": {"r²SCAN+rVV10": {"highest_filled": -8.18, "lowest_empty": -1.56}, "HSE06-D3(BJ)": {"highest_filled": -8.9, "lowest_empty": -1.4}}, "dipole_e_Å": -0.1, "angles_deg": {"Si81–O85–Si61": 142}}, {"state": "the arriving gas", "is": "a molecule of Cl₂", "lengths_Å": {"Cl116–Cl117": 1.99}, "bonded_neighbours_Å": {"Cl116": "Cl117 1.99", "Cl117": "Cl116 1.99"}, "bader_charges_e": {"Cl116": 0.0, "Cl117": 0.0}, "homo_lumo_gap_eV": {"r²SCAN+rVV10": 3.5, "HSE06-D3(BJ)": 4.8}}, {"state": "the adsorbed complex", "is": "a minimum off the path, the lowest that was found with the gas whole, which may lie at another site", "energy_eV": -0.31, "lengths_Å": {"Cl116–Cl117": 2.0, "Cl117–O87": 2.87, "Cl117–Si63": 3.47}, "bonded_neighbours_Å": {"Si63": "O67 1.61, O70 1.61, O47 1.62, O87 1.62", "O87": "Si63 1.62, Si83 1.63", "Cl116": "Cl117 2.00", "Cl117": "Cl116 2.00"}, "bader_charges_e": {"Si63": 3.25, "O87": -1.61, "Cl116": -0.02, "Cl117": 0.01, "sum over the atoms from the gas": -0.01}, "gap_eV": {"r²SCAN+rVV10": 3.53, "HSE06-D3(BJ)": 4.86}, "dipole_e_Å": -0.12}, {"state": "the path's start", "is": "a minimum", "energy_eV": -0.28, "lengths_Å": {"Si81–Cl116": 6.24, "O85–Cl117": 5.69, "Cl116–Cl117": 2.0, "Si81–O85": 1.62}}, {"state": "saddle 1", "is": "a saddle", "energy_eV": 2.43, "lengths_Å": {"Si81–Cl116": 3.52, "O85–Cl117": 2.17, "Cl116–Cl117": 2.11, "Si81–O85": 2.42}, "angles_deg": {"Cl117–Cl116–Si81": 36, "O85–Si81–Cl116": 90, "Cl116–Cl117–O85": 177, "Si81–O85–Cl117": 57}, "bonded_neighbours_Å": {"Si81": "Cl112 2.00, Cl114 2.00, Cl111 2.03, Cl117 2.20", "O85": "Si61 1.64", "Cl116": "Cl117 2.11", "Cl117": "Cl116 2.11, Si81 2.20"}, "bader_charges_e": {"Si81": 2.86, "O85": -1.33, "Cl116": -0.11, "Cl117": -0.08}, "gap_eV": {"r²SCAN+rVV10": 2.97, "HSE06-D3(BJ)": 4.27}, "dipole_e_Å": 0.3}, {"state": "intermediate 1", "is": "a minimum", "energy_eV": 2.39, "lengths_Å": {"Si81–Cl116": 3.4, "O85–Cl117": 2.09, "Cl116–Cl117": 2.16, "Si81–O85": 2.79}, "other_bonds_since_the_reactants": "Si81–Cl117 formed"}, {"state": "intermediate 2", "is": "a minimum", "energy_eV": 2.4, "lengths_Å": {"Si81–Cl116": 3.04, "O85–Cl117": 1.98, "Cl116–Cl117": 2.22, "Si81–O85": 3.12}, "other_bonds_since_the_reactants": "Si81–Cl117 formed"}, {"state": "saddle 2", "is": "a saddle", "energy_eV": 2.47, "lengths_Å": {"Si81–Cl116": 2.62, "O85–Cl117": 1.86, "Cl116–Cl117": 2.3, "Si81–O85": 3.27}, "angles_deg": {"Cl117–Cl116–Si81": 53, "O85–Si81–Cl116": 89, "Cl116–Cl117–O85": 176, "Si81–O85–Cl117": 40}, "bonded_neighbours_Å": {"Si81": "Cl112 2.01, Cl111 2.01, Cl114 2.03, Cl117 2.20, Cl116 2.62", "O85": "Si61 1.65, Cl117 1.86", "Cl116": "Cl117 2.30, Si81 2.62", "Cl117": "O85 1.86, Si81 2.20, Cl116 2.30"}, "bader_charges_e": {"Si81": 2.83, "O85": -1.17, "Cl116": -0.35, "Cl117": 0.01}, "gap_eV": {"r²SCAN+rVV10": 3.62, "HSE06-D3(BJ)": 4.75}, "dipole_e_Å": 0.16}, {"state": "the path's end", "is": "a minimum", "energy_eV": 1.09, "lengths_Å": {"Si81–Cl116": 2.03, "O85–Cl117": 1.7, "Cl116–Cl117": 3.09, "Si81–O85": 4.91}, "bonded_neighbours_Å": {"Si81": "Cl114 2.01, Cl111 2.02, Cl112 2.03, Cl116 2.03", "O85": "Si61 1.67, Cl117 1.70", "Cl116": "Si81 2.03", "Cl117": "O85 1.70"}, "bader_charges_e": {"Si81": 2.89, "O85": -1.06, "Cl116": -0.71, "Cl117": 0.22}, "gap_eV": {"r²SCAN+rVV10": 4.16, "HSE06-D3(BJ)": 5.65}, "dipole_e_Å": 0.15}, {"state": "the surface after the step", "is": "a minimum", "lengths_Å": {"O85–Cl117": 1.69}, "bonded_neighbours_Å": {"O85": "Si61 1.68, Cl117 1.69", "Cl117": "O85 1.69"}, "bader_charges_e": {"O85": -1.05, "Cl117": 0.23}, "gap_eV": {"r²SCAN+rVV10": 4.08, "HSE06-D3(BJ)": 5.57}, "band_edges_from_the_vacuum_eV": {"r²SCAN+rVV10": {"highest_filled": -7.7, "lowest_empty": -3.62}, "HSE06-D3(BJ)": {"highest_filled": -8.53, "lowest_empty": -2.96}}, "dipole_e_Å": 0.08}, {"state": "the leaving gas", "is": "a molecule of SiCl₄", "lengths_Å": {"Si81–Cl116": 2.02}, "bonded_neighbours_Å": {"Si81": "Cl111 2.02, Cl116 2.02, Cl112 2.02, Cl114 2.02", "Cl116": "Si81 2.02"}, "bader_charges_e": {"Si81": 2.9, "Cl116": -0.73}, "homo_lumo_gap_eV": {"r²SCAN+rVV10": 7.12, "HSE06-D3(BJ)": 7.91}}]}, "structures": {"about": "Positions in Å of the reacting groups and the atoms that hold them, with the vacuum along +z. The minima and saddles are r²SCAN+rVV10's. The slab is periodic in its plane, so two bonded atoms may be printed a cell apart.", "the path's start": "Si61 7.45 14.14 11.86; Si81 6.18 13.28 14.49; O85 6.39 13.45 12.90; Cl111 7.97 13.36 15.44; Cl112 5.31 11.49 14.86; Cl114 5.00 14.76 15.19; Cl116 11.97 12.32 16.61; Cl117 11.02 11.15 15.29", "saddle 1": "Si61 7.39 14.07 11.88; Si81 5.83 13.06 15.25; O85 6.44 13.22 12.91; Cl111 6.20 12.89 17.23; Cl112 4.57 11.60 14.75; Cl114 5.27 14.96 14.99; Cl116 9.01 11.74 15.98; Cl117 7.79 12.48 14.44", "saddle 2": "Si61 7.40 14.13 11.86; Si81 5.72 13.32 15.96; O85 6.22 13.37 12.74; Cl111 6.96 14.05 17.37; Cl112 4.13 12.26 16.59; Cl114 4.96 14.96 15.04; Cl116 7.12 11.11 16.11; Cl117 6.69 12.38 14.23", "the path's end": "Si61 7.47 14.17 11.82; Si81 4.06 14.59 16.96; O85 6.27 13.45 12.73; Cl111 3.06 14.96 18.68; Cl112 3.20 13.03 16.00; Cl114 4.03 16.23 15.79; Cl116 5.98 14.10 17.42; Cl117 6.47 13.63 14.41"}, "run_times": ["search for the lowest product with the learned potential PET-MAD and D3(BJ), 3 runs (113 to 117 atoms): 344 to 752 s each on 16 vCPUs (AMD EPYC).", "relaxations with the learned potential PET-MAD and D3(BJ) (115 atoms): 451 s on 8 vCPUs (AMD EPYC).", "search for the step's paths with the learned potential PET-MAD and D3(BJ) (117 atoms): 5,324 s on 16 vCPUs (AMD EPYC).", "starts for a second search with the learned potential PET-MAD and D3(BJ) (117 atoms): 449 s on 8 vCPUs (AMD EPYC).", "searches for saddles and their ends with a learned potential, and not DFT (117 atoms): 145 s on one shared H100.", "single points on a second search's paths with the learned potential PET-MAD and D3(BJ) (117 atoms): 217 s on 4 vCPUs (Intel Xeon).", "first guesses at the step's saddles with the learned potential PET-MAD and D3(BJ) (117 atoms): 482 s on 16 vCPUs (AMD EPYC).", "relaxations with a learned potential, and not DFT (112 atoms): 20 s on one shared H100.", "checks of the proposed structures with the learned potential PET-MAD and D3(BJ) (117 atoms): 50 s on 8 vCPUs (AMD EPYC).", "single points of a molecule or a capped cluster in HSE06-D3(BJ), ωB97M-V, r²SCAN+rVV10, in a triple-zeta basis, in PySCF, 8 runs (2 to 11 atoms): 11 to 122 s each on 8 vCPUs (AMD EPYC, Intel Xeon).", "CCSD(T) of a molecule or a capped cluster in a triple-zeta basis, with MP2 in a quadruple-zeta one, in PySCF, 4 runs (2 to 9 atoms): 8 to 95 s each on 8 vCPUs (AMD EPYC, Intel Xeon).", "CCSD(T) of a molecule or a capped cluster in a triple-zeta basis, with MP2 in a quadruple-zeta one, in PySCF, 4 runs (11 atoms): 250 to 388 s each on 16 vCPUs (AMD EPYC, Intel Xeon)."]}